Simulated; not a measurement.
{"formula": "Sc3Pd12Al", "space_group": "P4/mmm", "property": "electric field gradients and quadrupole couplings", "method": {"name": "r²SCAN", "program": "our DFT code", "known_error": "In our tests on 74 crystals, 83 quadrupole couplings of various elements lay typically 10% from the measured ones, and within 25% four times in five, though small ones can be far off."}, "notes": ["The gradients are for atoms at rest. Vzz is the tensor's principal value of largest size. A coupling is the size of eQVzz/h, for the isotope's tabulated quadrupole moment Q (Stone, IAEA, INDC(NDS)-0833, 2021). A site's number counts its element's sites in the structure's order."], "caution": "Some of these results are doubtful; see the notes after them.", "values": {"sites": {"Sc1": {"Vzz_1e21_V_per_m2": 0.0}, "Sc2": {"Vzz_1e21_V_per_m2": 0.01}, "Pd1": {"Vzz_1e21_V_per_m2": -8.22, "asymmetry": 0.0, "isotope": "105Pd", "quadrupole_coupling_size_MHz": 131, "highest_NQR_line_MHz": 39.3}, "Pd2": {"Vzz_1e21_V_per_m2": -2.84, "asymmetry": 0.0, "isotope": "105Pd", "quadrupole_coupling_size_MHz": 45.3, "highest_NQR_line_MHz": 13.6}, "Pd3": {"Vzz_1e21_V_per_m2": -8.94, "asymmetry": 0.0, "isotope": "105Pd", "quadrupole_coupling_size_MHz": 143, "highest_NQR_line_MHz": 42.8}, "Pd4": {"Vzz_1e21_V_per_m2": -8.17, "asymmetry": 0.14, "isotope": "105Pd", "quadrupole_coupling_size_MHz": 130, "highest_NQR_line_MHz": 39.0}, "Pd5": {"Vzz_1e21_V_per_m2": -6.07, "asymmetry": 0.13, "isotope": "105Pd", "quadrupole_coupling_size_MHz": 96.8, "highest_NQR_line_MHz": 28.9}, "Al": {"Vzz_1e21_V_per_m2": -0.35, "asymmetry": 0.0, "Vzz_axis": "along c", "isotope": "27Al", "quadrupole_coupling_size_MHz": 1.24, "highest_NQR_line_MHz": 0.373}}}, "structure": {"cell": {"a": 3.962, "c": 15.692}, "sites": [["Sc", "1a", 0, 0, 0], ["Sc", "2g", 0, 0, 0.2543], ["Pd", "1c", 0.5, 0.5, 0], ["Pd", "1d", 0.5, 0.5, 0.5], ["Pd", "2h", 0.5, 0.5, 0.2539], ["Pd", "4i", 0, 0.5, 0.1269], ["Pd", "4i", 0, 0.5, 0.3816], ["Al", "1b", 0, 0, 0.5]], "relaxed_in": "r²SCAN", "starting_structure": "a calculated one from the Alexandria database"}, "ground_state": {"method": "r²SCAN", "program": "our DFT code", "energy_above_hull_meV_per_atom": 11, "magnetic_order": "none"}, "notes_on_the_results": {"notes": ["By Löwdin's projections, Al's p orbital along the axis of Vzz holds 0.71 electrons, and the two across it 0.66 each on average. These counts move charge from anions to cations, so they compare only between sites with like neighbours, and to about 0.03 electron. In our tests an imbalance of under 0.2 electron followed the gradient poorly.", "At Sc1, Vzz is under 0.005 in size, and is counted as zero.", "The gradient at Pd1, Pd2, Pd3, Pd4 and Pd5 is what is left of large parts that cancel. In our repeats of gradients over 0.3 × 10²¹ V/m² that passed our other checks, our DFT code's and VASP's sizes differed by over a quarter at 3 of 36 sites of Pd and 12 of 55 of Pt.", "At Sc2, Pd1, Pd2, Pd3, Pd4 and Pd5, a coarser mesh of k-points may change the gradient by up to a quarter, or by 0.04 × 10²¹ V/m² where it is small.", "At Sc2 the asymmetry comes out as 0.00, and 45Sc's coupling and highest NQR line as 0.045 and 0.01 MHz. Only Vzz is given as a value, and it shows only that the gradient is near zero, since in a metal so small a one may be mostly the k-mesh's noise."]}, "run_times": {"this_property": ["Our DFT code, r²SCAN single point with electric field gradients (16 atoms, 768 k-points): 19 s on 16 vCPUs (AMD EPYC).", "Our DFT code, r²SCAN single point with electric field gradients (16 atoms, 392 k-points): 33 s on 4 vCPUs (AMD EPYC).", "Our DFT code, r²SCAN single point (16 atoms, 864 k-points): 27 s on 16 vCPUs (AMD EPYC).", "Together these used 14 vCPU-minutes."]}}